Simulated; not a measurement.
{"formula": "Pb6O4(BO3)(NO3)", "space_group": "Pmmn", "property": "Bader charges", "method": {"name": "r²SCAN+rVV10, with Bader's analysis of the density", "program": "our DFT code", "known_error": "In our tests on over 100 crystals, our DFT code's and VASP's mean charges of an element differed by 0.01 e in the median, and by about 0.3 e at most, in perchlorates, where our DFT code's match a calculation with all the electrons."}, "notes": ["Sites are numbered by element in the order of the structure's list, and are given only where an element's atoms differ by 0.05 e or more.", "A Bader charge is not an oxidation state: in a salt it's usually smaller, and in an alloy it also counts how the atoms share the space.", "Our own script averages the atoms' charges, and gives any maximum of the density on a bond between two like atoms of a non-metal or metalloid to those atoms.", "The values leave out spin–orbit coupling.", "The remaining notes are on the crystal's structure and ground state.", "The gap in r²SCAN+rVV10 is typically 20 to 30% too narrow, by our tests."], "values": {"mean_charges_e": {"Pb": 1.32, "B": 2.4, "N": 0.86, "O": -1.12}, "charges_of_unlike_sites_e": {"O1": -1.48, "O2": -0.62, "O3": -1.52, "O4": -0.59, "O5": -1.21}, "mean_basin_volumes_Å3": {"Pb": 24.7, "B": 1.8, "N": 5.6, "O": 14.7}}, "structure": {"origin_choice": 2, "cell": {"a": 5.714, "b": 9.388, "c": 11.271}, "sites": [["Pb", "2a", 0.25, 0.25, 0.1324], ["Pb", "2b", 0.25, 0.75, 0.6445], ["Pb", "4e", 0.25, 0.0096, 0.38], ["Pb", "4e", 0.25, 0.0573, 0.8223], ["B", "2a", 0.25, 0.25, 0.5731], ["N", "2b", 0.25, 0.75, 0.0923], ["O", "2a", 0.25, 0.25, 0.4486], ["O", "2b", 0.25, 0.75, 0.205], ["O", "4e", 0.25, 0.1199, 0.6281], ["O", "4e", 0.25, 0.634, 0.0378], ["O", "8g", 0.0024, 0.1023, 0.2449]], "relaxed_in": "r²SCAN+rVV10", "starting_structure": "a measured one from the Crystallography Open Database"}, "ground_state": {"method": "r²SCAN+rVV10", "program": "our DFT code", "energy_above_hull_meV_per_atom": 0, "magnetic_order": "none"}, "run_times": {"this_property": ["Our DFT code, r²SCAN+rVV10 single point with Bader charges (36 atoms, 60 k-points): 28 s on 16 vCPUs (AMD EPYC)."]}}